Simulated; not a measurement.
{"formula": "CsKHgF6", "space_group": "P3m1", "property": "relaxed structure and formation energy", "method": {"name": "r²SCAN", "program": "our DFT code", "known_error": "On oxides and halides in our tests, it missed measured formation enthalpies by 0.07 eV per atom and volumes by 1% on average. Its competing phases and elements may have used any of our builds. Put on one zero, their energies agreed within 0.13 meV per atom in nine of ten, but about one magnetic run in fifty ended in another state."}, "notes": ["The values with spin–orbit coupling rest on a further run, with no atom moved and the spins started along c. All the others leave it out. In our tests on six compounds, our DFT code and VASP differed by 0.01 eV per atom on average in the coupling's effect on the formation energy.", "The hull is built from a list of measured and predicted phases of these elements, in the same method. Most of those were relaxed by a learned potential and then loosely by DFT, which in a few left the potential's cell as it was.", "A label such as F1 counts that element's sites, in the structure's order.", "The formation energy is relative to bcc Cs, bcc K, solid Hg and F₂ molecules.", "Our list of phases has no other structure of this formula, so none was compared.", "Its gap is called direct or indirect in the zone of the magnetic cell, which is twice as large as the crystal's primitive cell and folds its bands.", "The gap of a halide in r²SCAN is typically 25 to 35% too narrow, by our tests.", "r²SCAN can choose the wrong magnetic order, or give one to a crystal that really has none."], "values": {"formation_energy_eV_per_atom": -1.998, "energy_above_hull_meV_per_atom": 14, "cohesive_energy_eV_per_atom": 2.81, "band_gap_eV": 1.2, "gap_is_direct": false, "least_direct_gap_eV": 1.24, "density_g_per_cm3": 5.04, "volume_Å3_per_atom": 17.81, "magnetic_order": "antiferromagnetic", "kind_of_order_is_decided_in_this_method": true, "net_moment_μB_per_formula_unit": 0.0, "formation_energy_with_spin_orbit_eV_per_atom": -2.01, "band_gap_with_spin_orbit_eV": 1.13, "dimensions_of_bonding": 3, "is_polar": true, "nearest_neighbours_Å": {"Hg–F": 2.08, "K–F": 2.94, "Cs–F": 2.96}, "neighbours": {"Cs": "12 F (3 at 2.96 and 9 at 3.11 Å) [CsF₁₂ anticuboctahedron]", "K": "12 F (3 at 2.94, 3 at 3.05 and 6 at 3.10 Å) [KF₁₂ anticuboctahedron]", "Hg": "6 F (3 at 2.08 and 3 at 2.09 Å) [HgF₆ octahedron, angles 85 to 97°]", "F1": "1 Hg at 2.09 Å, 2 K at 2.94 and 3.05 Å and 2 Cs at 3.11 Å", "F2": "1 Hg at 2.08 Å, 2 Cs at 2.96 and 3.11 Å and 2 K at 3.10 Å"}, "shortest_distances_of_other_pairs_Å": {"K–Hg": 3.8, "Cs–Hg": 3.83}, "lowest_mixture_of_other_formulas": [{"formula": "Cs2HgF6", "space_group": "P6_3mc", "share_of_atoms": 0.5, "formation_energy_eV_per_atom": -2.024, "structure_is_by_analogy": true}, {"formula": "K2HgF6", "space_group": "P-3m1", "share_of_atoms": 0.5, "formation_energy_eV_per_atom": -2.0, "structure_is_by_analogy": true}], "energy_above_that_mixture_meV_per_atom": 14}, "structure": {"cell": {"a": 6.184, "c": 4.84}, "sites": [["Cs", "1a", 0, 0, 0], ["K", "1b", "1/3", "2/3", 0.4458], ["Hg", "1c", "2/3", "1/3", 0.7151], ["F", "3d", 0.4982, 0.5018, 0.9318], ["F", "3d", 0.8288, 0.1712, 0.4798]], "relaxed_in": "r²SCAN", "before_relaxation": {"source": "a calculated one from the Alexandria database", "space_group": "P3", "cell": {"a": 6.331, "c": 5.095}, "sites": [["Cs", "1a", 0, 0, 0], ["K", "1b", "1/3", "2/3", 0.4749], ["Hg", "1c", "2/3", "1/3", 0.6936], ["F", "3d", 0.3406, 0.1983, 0.4704], ["F", "3d", 0.4841, 0.0003, 0.9089]]}}, "notes_on_the_results": {"notes": ["DFT reaches this structure both by itself and after a learned potential has taken the relaxation's first steps. No distortion of lower symmetry was looked for, except any that an order of spins or orbitals brings, so the crystal may be unstable against one.", "The crystal's relaxation began in space group P3 with 9 atoms in the primitive cell, and ended within 0.03 Å of the higher symmetry of space group P3m1.", "The relaxed crystal is itself among the listed phases, one from Alexandria."]}, "run_times": {"relaxation_and_ground_state": ["The learned potential PET-MAD, first guess at the structure, which DFT may not use (9 atoms): 14 s on 4 vCPUs (AMD EPYC).", "Our DFT code, r²SCAN single point, 5 runs: from 8 s (9 atoms, 4×4×4 k-mesh, light settings) to 17 s (18 atoms, 32 k-points, spin-polarised, light settings) on 4 vCPUs (Intel Xeon), summing to 68 s.", "Our DFT code, r²SCAN single point, 3 runs (18 atoms, spin-polarised): from 9 s (32 k-points, light settings) to 31 s (144 k-points) on 16 vCPUs (Intel Xeon), summing to 50 s.", "Our DFT code, r²SCAN relaxation, 5 runs (spin-polarised): from 7 s (9 atoms, 80 k-points, 7 steps) to 16 s (18 atoms, 36 k-points, 6 steps) on 16 vCPUs, summing to 59 s.", "Our DFT code, r²SCAN single point with band energies, 3 runs (18 atoms, spin-polarised): from 14 s (24 k-points, bands at 11 k-points) to 55 s (144 k-points, bands at 85 k-points) on 16 vCPUs, summing to 95 s.", "Our DFT code, r²SCAN+SOC single point with band energies (18 atoms, 24 k-points, bands at 11 k-points): 21 s on 16 vCPUs (Intel Xeon).", "Together these used 65 vCPU-minutes."]}}